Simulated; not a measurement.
{"formula": "Ge3Se2S", "space_group": "C2/m", "property": "relaxed structure and formation energy", "method": {"name": "r²SCAN", "program": "dft", "known_error": "On compounds other than oxides and halides in our tests, it missed measured formation enthalpies by 0.06 eV per atom and volumes by 1.6% on average. Its competing phases and elements may have used any of our builds. Put on one zero, their energies agreed within 0.13 meV per atom in nine of ten, but about one magnetic run in fifty ended in another state."}, "notes": ["A learned potential took the relaxation's first steps, and DFT finished it. No distortion of lower symmetry was looked for, except any that an order of spins or orbitals brings, so the crystal may be unstable against one.", "The hull is built from a list of measured and predicted phases of these elements, in the same method. Most of those were relaxed by a learned potential and then loosely by DFT, which in a few left the potential's cell as it was.", "A label such as Ge1 counts that element's sites, in the structure's order.", "The formation energy is relative to diamond Ge, trigonal Se and orthorhombic S₈.", "Our list of phases has no other structure of this formula, so none was compared."], "caution": "Some of these results are doubtful; see the notes after them.", "values": {"formation_energy_eV_per_atom": -0.131, "energy_above_hull_meV_per_atom": 128, "cohesive_energy_eV_per_atom": 3.41, "band_gap_eV": 0.0, "states_at_fermi_level_per_eV_per_atom": 0.002, "unenhanced_sommerfeld_coefficient_mJ_per_K2_per_mol_of_atoms": 0.005, "density_g_per_cm3": 5.28, "volume_Å3_per_atom": 21.39, "magnetic_order": "none", "dimensions_of_bonding": 3, "is_polar": false, "nearest_neighbours_Å": {"Ge–S": 2.67, "Ge–Se": 2.73}, "neighbours": {"Ge1": "4 Se (1 at 2.73, 2 at 2.74 and 1 at 2.82 Å) and 2 S at 2.83 Å [GeSe₄S₂ octahedron]", "Ge2": "2 S at 2.67 and 2.71 Å and 4 Se (1 at 2.77, 1 at 2.82 and 2 at 2.84 Å) [GeS₂Se₄ octahedron]", "Se1": "6 Ge (2 at 2.73 and 4 at 2.84 Å)", "Se2": "6 Ge (4 at 2.77 and 2 at 2.82 Å)", "Se3": "6 Ge (2 at 2.74, 2 at 2.82 and 2 at 2.84 Å)", "S": "6 Ge (2 at 2.67, 2 at 2.71 and 2 at 2.83 Å)"}, "shortest_distances_of_other_pairs_Å": {"Ge–Ge": 3.75}, "lowest_mixture_of_other_formulas": [{"formula": "GeSe2", "space_group": "P2_1/c", "share_of_atoms": 0.5, "formation_energy_eV_per_atom": -0.317, "structure_is_from": "the Materials Project"}, {"formula": "GeS2", "space_group": "P2_1/c", "share_of_atoms": 0.25, "formation_energy_eV_per_atom": -0.402, "structure_is_from": "the Materials Project"}, {"formula": "Ge", "share_of_atoms": 0.25}], "energy_above_that_mixture_meV_per_atom": 128}, "structure": {"cell": {"a": 6.788, "b": 11.805, "c": 6.798, "beta": 109.53}, "sites": [["Ge", "4i", 0.2469, 0, 0.7544], ["Ge", "8j", 0.2504, 0.1699, 0.2622], ["Se", "2a", 0, 0, 0], ["Se", "2d", 0, 0.5, 0.5], ["Se", "4g", 0, 0.3372, 0], ["S", "4h", 0, 0.172, 0.5]], "relaxed_in": "r²SCAN", "before_relaxation": {"source": "a calculated one from the Alexandria database", "space_group": "C2/m", "cell": {"a": 6.838, "b": 11.857, "c": 6.844, "beta": 109.5}, "sites": [["Ge", "4i", 0.2417, 0, 0.7447], ["Ge", "8j", 0.2492, 0.17, 0.258], ["Se", "2a", 0, 0, 0], ["Se", "2d", 0, 0.5, 0.5], ["Se", "4g", 0, 0.3356, 0], ["S", "4h", 0, 0.1676, 0.5]]}}, "notes_on_the_results": {"notes": ["The states at the Fermi level are averaged over about 0.1 eV. The mesh of k-points doesn't resolve so few, so they and the Sommerfeld coefficient are only rough.", "Through its 4 Se and 2 S, each Ge shares edges with 12 Ge, and corners with 6 Ge (Ge–Se/S–Ge 177 to 180°).", "No moments survive from a start with parallel spins.", "Any gap is under 0.05 eV, as the valence and conduction bands touch or nearly do. They are at most 0.02 eV apart.", "Its bands, in r²SCAN, touch or overlap only slightly, and that functional can close a real gap."]}, "run_times": {"relaxation_and_ground_state": ["The learned potential PET-MAD, first guess at the structure, which DFT may not use (12 atoms): 16 s on 4 vCPUs (Intel Xeon).", "r²SCAN single point, 2 runs (12 atoms): 23 s (36 k-points, spin-polarised) and 39 s (135 k-points, light settings) on 4 vCPUs.", "r²SCAN single point, 2 runs (12 atoms): 9 s (135 k-points, spin-polarised, light settings) and 10 s (360 k-points) on 16 vCPUs (AMD EPYC).", "r²SCAN relaxation (12 atoms, 180 k-points, 6 steps): 13 s on 16 vCPUs (AMD EPYC).", "r²SCAN single point with band energies, 2 runs (12 atoms, 192 k-points): 8 s (bands at 32 k-points) and 19 s (bands at 269 k-points) on 16 vCPUs (AMD EPYC).", "Together these used 21 vCPU-minutes."]}}